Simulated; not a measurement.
{"material": "rutile TiO₂ with 1 Y for Ti and 1 P for Ti in 8 formula units, in the lowest arrangement found, stress-free", "wanted": "its energy against competing phases", "series": ["rutile TiO₂ with 1 M for Ti and 1 P for Ti in 8 formula units, in the lowest arrangement found, stress-free: M changes", "rutile TiO₂ with 1 Y for Ti in 8 formula units, made neutral, in the lowest arrangement found, stress-free: what makes it neutral changes", "rutile TiO₂ with 1 Y for Ti and 1 M for Ti in 8 formula units, in the lowest arrangement found, stress-free: M changes", "rutile TiO₂ with n times 1 Y for Ti and 1 P for Ti, in the lowest arrangement found, stress-free: the share changes"], "method": "Plane-wave PAW DFT in VASP 6.6.1 (a patched build, r10 and r13), at 0 K and without spin, in a neutral periodic cell, Ti₆YPO₁₆. It has a cutoff of 600 eV, mostly the GW potentials, a correction for Pulay stress, and 16 k-points, moved a quarter of a step off Γ. The learned potential PET-MAD relaxed all 4 distinct arrangements of the added and missing atoms. It then searched for distortions from 37 shaken starts, and PBEsol relaxed its lowest minimum. As the cell repeats, its added Y and P atoms form endless rows of sites under 4.7 Å apart. Each functional relaxed the atoms and the lattice itself, and went on downhill wherever a vibration at Γ was unstable, alone or with a strain, whose stiffness was taken from the learned potential. So only distortions with this cell's period were tried. Each other phase has its own search and relaxations, in a cell and on a k-mesh of its own. The α-PbO₂-type cell had no test of its vibrations in DFT. For the α-PbO₂-type cell, each functional relaxed PBEsol's lowest form and at least one other, which PBEsol put within 20 meV per formula unit of its lowest, or within 5 meV for each 1% less volume, and which was over 2% denser or the first search's lowest. Each kept its own lowest that was still that phase. In r²SCAN+rVV10 and the LDA the kept form came from a start that PBEsol had put higher. The other functionals then relaxed each such form too, and took it if it was lower and still that phase. HSE06's energies are for the r²SCAN+rVV10 structures, as PBEsol's on a fine k-mesh plus the hybrid's change from it on a coarse one. For the α-PbO₂-type cell it has the lower of two: on the form that r²SCAN+rVV10 kept, and on that functional's relaxation of the one that PBEsol had chosen.", "definitions": "A formula unit is that of the undoped host, TiO₂, with its share of any added or missing atoms. Energies have no zero-point or thermal part, and no surfaces. A cell's framework is the bonds of the cations on Ti's sites, up to 1.3 times each one's mean length. The cell counts as its phase while it keeps most of the ideal framework's bonds, gains few others, and keeps roughly its shape, so it may be tilted, distorted, or rebuilt around a dopant. Coordinations are Hoppe's effective ones.", "known_errors": ["Against measurements, where the first method is judged by marks that were set beforehand.", "The enthalpy from undoped rutile to anatase, brookite and α-PbO₂-type TiO₂, in r²SCAN+rVV10, PBEsol, the LDA and HSE06: 3 changes are off by 169%, 287%, 240% and 305% of their mean size (mark 50%); the sign is right in 0, 0, 0 and 0 of 3 (mark 100%). That misses.", "Every method here puts undoped anatase, brookite and α-PbO₂-type TiO₂ below rutile, though all three are measured to lie above it.", "In four cases, finer k-meshes moved these energies by up to 1.5 meV per formula unit (6% of that difference), and HSE06's by up to 4 meV (1% of that one).", "A doped cell is one arrangement, and not an average over them. So the arrangement, and the cell's shape, can decide the sign of a change, and of a trend with the share.", "The learned potential slightly favours polar forms. Of the first 135 cells that were searched again from another seed, two ended lower, by 1 and 4 meV per formula unit. "], "doubts": ["Some of these results are doubtful; see the notes after them."], "the anatase phase's energy over the rutile one's, in meV per formula unit": {"r²SCAN+rVV10": -15.8, "PBEsol": -62.1, "LDA": -63.9, "HSE06": -60.2, "methods_agree_on_the_sign": "yes"}, "the α-PbO₂-type phase's energy over the rutile one's, in meV per formula unit": {"r²SCAN+rVV10": -66.9, "PBEsol": -52.6, "LDA": -72.0, "HSE06": -39.1, "methods_agree_on_the_sign": "yes"}, "changes": {"from": "rutile TiO₂, stress-free", "the anatase phase's energy over the rutile one's, in meV per formula unit": {"r²SCAN+rVV10": -11.5, "PBEsol": 0.7, "LDA": -29.3, "HSE06": 31.1, "methods_agree_on_the_sign": "no"}, "the α-PbO₂-type phase's energy over the rutile one's, in meV per formula unit": {"r²SCAN+rVV10": -40.3, "PBEsol": -30.2, "LDA": -43.5, "HSE06": -32.9, "methods_agree_on_the_sign": "yes"}}, "each_phase_in_r²SCAN+rVV10": {"rutile": {"space_group": "P1", "a_b_c_A": [4.741, 4.625, 3.019], "volume_per_formula_unit_A3": 33.06, "mean_bond_A_and_coordination": {"Y": [2.227, 5.9], "Ti": [1.918, 4.9], "P": [1.544, 4.0]}, "framework's_bonds": {"ideal": 48, "lost": 2, "new": 0}, "largest_shift_from_an_ideal_site_A": 0.76, "HSE06_gap_eV": 3.92}, "anatase": {"space_group": "Cm", "a_b_c_A": [3.771, 3.525, 10.377], "volume_per_formula_unit_A3": 34.2, "mean_bond_A_and_coordination": {"Ti": [1.922, 5.4], "Y": [2.279, 6.7], "P": [1.616, 4.6]}, "framework's_bonds": {"ideal": 48, "lost": 3, "new": 1}, "largest_shift_from_an_ideal_site_A": 1.14, "HSE06_gap_eV": 3.79}, "α-PbO₂-type": {"space_group": "P1", "a_b_c_A": [4.671, 5.594, 4.849], "volume_per_formula_unit_A3": 31.67, "mean_bond_A_and_coordination": {"Ti": [1.918, 4.9], "P": [1.554, 4.0], "Y": [2.272, 6.4]}, "framework's_bonds": {"ideal": 48, "lost": 3, "new": 2}, "largest_shift_from_an_ideal_site_A": 0.71, "HSE06_gap_eV": 4.2}}, "notes_on_the_results": {"doubts": ["The anatase cell is partly rebuilt, since its framework has 1 bond that the ideal phase lacks.", "The α-PbO₂-type cell ends in another form in PBEsol than in r²SCAN+rVV10 and the LDA, so their values are for different structures, in which some distances differ by about 1.2 Å or more, even at one volume.", "The α-PbO₂-type cell is partly rebuilt, since in r²SCAN+rVV10 and the LDA its framework has 2 bonds that the ideal phase lacks.", "The α-PbO₂-type cell is partly rebuilt, since in PBEsol its framework has 4 bonds that the ideal phase lacks.", "HSE06's energy for the α-PbO₂-type cell isn't for the form that r²SCAN+rVV10 kept, but for another of that functional's relaxed forms, which HSE06 puts 8 meV per formula unit lower."]}, "run_times": ["a search with the learned potential PET-MAD, 3 runs (24 atoms): 114 to 193 s each on 16 vCPUs (AMD EPYC).", "PBEsol relaxation in VASP, 13 runs (24 atoms): 59 to 368 s each on 16 vCPUs (AMD EPYC, Intel Xeon).", "PBEsol forces on displaced atoms in VASP, 16 runs (24 atoms): 782 to 1,374 s each on 16 vCPUs (AMD EPYC, Intel Xeon).", "r²SCAN+rVV10 relaxation in VASP, 5 runs (24 atoms): 281 to 1,064 s each on 16 vCPUs (AMD EPYC, Intel Xeon).", "PBEsol permittivity and Born charges by perturbation theory in VASP, 3 runs (24 atoms): 758 to 1,180 s each on 16 vCPUs (AMD EPYC).", "r²SCAN+rVV10 forces on displaced atoms in VASP, 9 runs (24 atoms): 549 to 1,234 s each on 16 vCPUs (AMD EPYC, Intel Xeon).", "LDA relaxation in VASP, 5 runs (24 atoms): 83 to 441 s each on 16 vCPUs (AMD EPYC, Intel Xeon).", "LDA forces on displaced atoms in VASP, 5 runs (24 atoms): 133 to 755 s each on 16 vCPUs (AMD EPYC, Intel Xeon).", "r²SCAN+rVV10 relaxation under constant forces in VASP, 2 runs (24 atoms): 1,195 to 1,325 s each on 16 vCPUs (AMD EPYC, Intel Xeon).", "r²SCAN+rVV10 levels on a fine mesh in VASP (24 atoms): 766 s on 16 vCPUs (AMD EPYC).", "PBEsol relaxation under constant forces in VASP, 2 runs (24 atoms): 404 to 409 s each on 16 vCPUs (AMD EPYC).", "PBEsol levels on a fine mesh in VASP, 5 runs (24 atoms): 229 to 360 s each on 16 vCPUs (AMD EPYC, Intel Xeon).", "LDA permittivity and Born charges by perturbation theory in VASP (24 atoms): 880 s on 16 vCPUs (AMD EPYC).", "LDA relaxation under constant forces in VASP, 2 runs (24 atoms): 491 to 497 s each on 16 vCPUs (AMD EPYC).", "LDA levels on a fine mesh in VASP (24 atoms): 350 s on 16 vCPUs (AMD EPYC).", "HSE06 single point in VASP, 4 runs (24 atoms): 561 to 730 s each on 32 vCPUs (AMD EPYC, Intel Xeon).", "dielectric-dependent hybrid single point in VASP (24 atoms): 663 s on 32 vCPUs (AMD EPYC).", "r²SCAN+rVV10 permittivity and Born charges in finite fields in VASP (24 atoms): 1,864 s on 32 vCPUs (Intel Xeon).", "a search with the learned potential PET-MAD (24 atoms): 190 s on 32 vCPUs (AMD EPYC)."]}